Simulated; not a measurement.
{"formula": "ZrRh3B", "space_group": "Pm-3m", "property": "vacancy", "of": {"defect": "B vacancy", "charge": 0}, "method": {"name": "r²SCAN supercell, relaxed in a fixed cell", "program": "dft", "known_error": "In 25 pure metals the vacancy's energy was 0.3 eV from the measured one on average and up to 1.1 eV off; no alloy or metallic compound was checked, and of magnetic compounds only two oxides, whose O vacancies were 0.3 and 0.9 eV too high."}, "structure": {"cell": {"a": 4.11}, "sites": [["Zr", "1a", 0, 0, 0], ["Rh", "3c", 0, 0.5, 0.5], ["B", "1b", 0.5, 0.5, 0.5]], "relaxed_in": "r²SCAN", "starting_structure": "a calculated one from the Materials Project"}, "values": {"formation_energy_with_its_atom_put_in_its_element_eV": null, "element_as": null, "change_of_net_moment_muB": null}, "ground_state": {"method": "r²SCAN", "program": "dft", "energy_above_hull_meV_per_atom": 36, "magnetic_order": "none"}, "notes_on_the_results": {"notes": ["Its energy isn't settled. It seems to shift the Fermi level of so small a supercell, which can make its energy far too high. In a supercell of 60 atoms that repeats every 10.1 Å, the calculation gave −0.14 eV for the vacancy, against α-rhombohedral B (space group R-3m). A lone vacancy's energy in this crystal may be very different, so nothing here counts as a value. A learned potential (PET-OMat) gave DFT its first guess."]}, "run_times": {"this_property": ["The learned potential PET-OMat, relaxations of a supercell with a vacancy (59 atoms, 1 defect position): 45 s on 16 vCPUs (AMD EPYC).", "r²SCAN relaxation in a fixed cell, 2 runs (3×3×3 k-mesh, 4 steps): 35 s (60 atoms) and 36 s (59 atoms) on 16 vCPUs (AMD EPYC).", "r²SCAN single point, 4 runs (59 atoms): from 20 s (3×3×3 k-mesh) to 98 s (192 k-points) on 16 vCPUs (AMD EPYC), summing to 3.9 min.", "r²SCAN single point, 2 runs (5 atoms): 7 s (324 k-points) and 23 s (2,304 k-points) on 4 vCPUs (AMD EPYC).", "Together these used 95 vCPU-minutes.", "Its runs, timed or not, include those on the perfect crystal, but not any shared ones behind its element's energy."]}}